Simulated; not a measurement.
{"subject": "Diffusion of Ta along the (11-24)[1-100] symmetric tilt boundary of Ru (hcp)", "series": ["Solutes and the host's own atoms diffusing along the (11-24)[1-100] symmetric tilt boundary of Ru (hcp), in which the moving element changes", "Diffusion of Ta along grain boundaries of Ru (hcp), in which the boundary changes", "Diffusion of Ta along the (11-24)[1-100] symmetric tilt boundary of metals, in which the host changes"], "method": "Plane-wave PAW r²SCAN, at a cutoff of 450 eV, with no spin–orbit coupling, zero-point energy, tunnelling or entropy. The periodic cell has 120 sites and one defect, 8.3 Å from its images. Its size is fixed, as are the atoms at its second boundary, 12.9 Å away. The perfect crystal's cell has 96 sites, and meshes that are about as dense. A learned potential proposed the defect's forms and the hops between them, some of several atoms at once, within about 4.5 Å of the boundary. An optimiser of ours then relaxed on r²SCAN's forces the forms that might be lowest, and the forms and saddles of the lowest routes, aiming at 0.03 eV/Å, on 6 k-points and with a Gaussian smearing of 0.25 eV. Those runs had no spin. It passed by those of the host's hops that the potential, corrected by the case's DFT results, put about 0.3 eV or more under their route's top. Hops in which atoms pass from site to site in a ring round the cell were left out. Each relaxed hop was traced from end to end, in steps that move no atom by more than about 1 Å, so a short one may have no points but its ends and its top. No frequencies were calculated. Each energy is a single point on 34 k-points, with a search for lower electronic states, extrapolated from a smearing of 0.15 eV. There the program solves a few k-points and interpolates to the rest, and the search's trials take a coarser mesh. The other methods are such single points on r²SCAN's deciding structures, on 34 k-points, scaled to their own volume of Ru: PBEsol (360 eV, lengths × 0.9954) and RPBE (360 eV, lengths × 1.0116). Lengths, charges and moments are r²SCAN's. A route is a chain of hops that carries Ta on without end, at least partly along the named direction, and its migration barrier is its highest point over that defect's lowest form. A guest and its vacancy or extra atom travel together, within about half the cell's width, so routes on which they part are left out. Each activation energy counts from the lowest state in its own cell, so where the boundary binds the mover it can have a higher one than the crystal and still carry more. An activation energy adds the cost of forming that defect from the lowest state of Ta in the same cell, with the host's atoms taken from or given to the perfect crystal.", "known_errors": "In random cases without a gap, a second search, twice as hard and on another potential, changed the easiest direction's value by 0.03 eV on average (2% of the mean value), and by over 0.1 eV in 4 of 32, and the other direction's by 0.02 eV on average (1% of the mean value), and by over 0.1 eV in 3 of 32. In tests, mostly of metals' grain boundaries, a new search in a cell of about twice the area changed the easiest direction's value by 0.15 eV on average (8% of the mean value), and by over 0.1 eV in 7 of 12, and the other direction's by 0.13 eV on average (6% of the mean value), and by over 0.1 eV in 3 of 11. One ordered boundary or interface at 0 K isn't a real one, which is more disordered and has many routes.", "lab_check": "This sort missed its lab check, of activation energies in metals. Differences between guests in one metal were off by 0.41 eV, or 148% of their measured size. Differences between metals' self-diffusion were off by 0.50 eV, or 54% of their measured size. Most guests' measurements are of the triple product, which includes segregation, and were compared with the route's top over the guest in the perfect crystal. The median of three of our higher-energy boundaries stood for a polycrystal. Each was taken in its easiest direction, though a real polycrystal needs the harder ones too.", "clean_boundary": {"method": "r²SCAN", "crystal": "hcp", "disorientation_deg": 76.47, "energy_J_m2": 1.985, "excess_volume_A": 0.33, "work_of_separation_J_m2": 5.03, "roomiest_hole_radius_A": 2.19, "roomiest_hole_radius_in_the_bulk_A": 1.89, "repeat_in_coincidence_cells": 1, "found_by": "A search of 1,062 trials on interatomic potentials, ranked by the learned PET-MAD, varied the grains' slide, the boundary's number of atoms and its repeat, at the crystal's composition. r²SCAN relaxed the lowest candidates, and this is the lowest of those that ended soundly, or the simplest that ties with it."}, "doubts": ["Some of these results are doubtful; see the notes after them."], "in_the_perfect_crystal": [{"defect": "Ta on a site", "searched": {"PET-MAD": {"starts": 5, "forms": 1}, "r²SCAN": {"forms": 1}}, "forms": [{"form": "A", "Ta": {"neighbours_A": {"Ru": [2.68, 2.68, 2.68, 2.68, 2.68, 2.68, 2.74, 2.74, 2.74, 2.74, 2.74, 2.74]}, "next_atom_beyond_those_A": 3.78, "Voronoi_volume_A3": 14.0, "from_the_nearest_Ru_site_A": 0.0, "Bader_charge_e": 1.4}, "over_the_lowest_form_eV": {"r²SCAN": 0.0}}], "lowest_form_over_the_lowest_state_of_Ta_here_eV": {"r²SCAN": 0.0, "PBEsol": 0.0, "RPBE": 0.0}}, {"defect": "Ta in place of Ru, with one Ru vacancy", "searched": {"PET-MAD": {"starts": 40, "forms": 14, "paths": 50}, "r²SCAN": {"forms": 7, "paths": 3, "further_tops_looked_at": 2}}, "forms": [{"form": "A", "Ta": {"neighbours_A": {"Ru": [2.63, 2.63, 2.66, 2.66, 2.73, 2.74, 2.74, 2.75, 2.75, 2.79, 2.79]}, "next_atom_beyond_those_A": 3.68, "Voronoi_volume_A3": 15.4, "from_the_nearest_Ru_site_A": 0.13, "Bader_charge_e": 1.39}, "emptiest_Ru_site_before_it_was_emptied": {"neighbours_A": {"Ru": [2.64, 2.64, 2.64, 2.64, 2.64, 2.64, 2.7, 2.7, 2.7, 2.7, 2.7, 2.7]}, "next_atom_beyond_those_A": 3.78, "Voronoi_volume_A3": 13.5}, "nearest_atom_to_that_site_now_A": 2.51, "Ta_to_that_A": 2.51, "over_the_lowest_form_eV": {"r²SCAN": 0.0}}, {"form": "B", "Ta": {"neighbours_A": {"Ru": [2.67, 2.67, 2.68, 2.69, 2.69, 2.71, 2.71, 2.73, 2.73, 2.74, 2.75, 2.75]}, "next_atom_beyond_those_A": 3.75, "Voronoi_volume_A3": 14.1, "from_the_nearest_Ru_site_A": 0.03, "Bader_charge_e": 1.41}, "emptiest_Ru_site_before_it_was_emptied": {"neighbours_A": {"Ru": [2.64, 2.64, 2.64, 2.64, 2.64, 2.64, 2.7, 2.7, 2.7, 2.7, 2.7, 2.7]}, "next_atom_beyond_those_A": 3.78, "Voronoi_volume_A3": 13.5}, "nearest_atom_to_that_site_now_A": 2.56, "Ta_to_that_A": 5.02, "over_the_lowest_form_eV": {"r²SCAN": 0.03}}, {"form": "C", "Ta": {"neighbours_A": {"Ru": [2.64, 2.64, 2.67, 2.68, 2.68, 2.71, 2.72, 2.72, 2.77, 2.79, 2.86]}, "next_atom_beyond_those_A": 3.66, "Voronoi_volume_A3": 15.4, "from_the_nearest_Ru_site_A": 0.12, "Bader_charge_e": 1.38}, "emptiest_Ru_site_before_it_was_emptied": {"neighbours_A": {"Ru": [2.64, 2.64, 2.64, 2.64, 2.64, 2.64, 2.7, 2.7, 2.7, 2.7, 2.7, 2.7]}, "next_atom_beyond_those_A": 3.78, "Voronoi_volume_A3": 13.5}, "nearest_atom_to_that_site_now_A": 2.59, "Ta_to_that_A": 2.59, "over_the_lowest_form_eV": {"r²SCAN": 0.07}}, {"form": "D", "Ta": {"neighbours_A": {"Ru": [2.67, 2.67, 2.67, 2.67, 2.68, 2.68, 2.73, 2.73, 2.74, 2.74, 2.76, 2.76]}, "next_atom_beyond_those_A": 3.77, "Voronoi_volume_A3": 14.0, "from_the_nearest_Ru_site_A": 0.0, "Bader_charge_e": 1.42}, "emptiest_Ru_site_before_it_was_emptied": {"neighbours_A": {"Ru": [2.64, 2.64, 2.64, 2.64, 2.64, 2.64, 2.7, 2.7, 2.7, 2.7, 2.7, 2.7]}, "next_atom_beyond_those_A": 3.78, "Voronoi_volume_A3": 13.5}, "nearest_atom_to_that_site_now_A": 2.61, "Ta_to_that_A": 5.41, "over_the_lowest_form_eV": {"r²SCAN": 0.09}}, {"form": "E", "Ta": {"neighbours_A": {"Ru": [2.67, 2.67, 2.68, 2.68, 2.68, 2.68, 2.73, 2.73, 2.74, 2.74, 2.75, 2.75]}, "next_atom_beyond_those_A": 3.77, "Voronoi_volume_A3": 14.0, "from_the_nearest_Ru_site_A": 0.0, "Bader_charge_e": 1.4}, "emptiest_Ru_site_before_it_was_emptied": {"neighbours_A": {"Ru": [2.64, 2.64, 2.64, 2.64, 2.64, 2.64, 2.7, 2.7, 2.7, 2.7, 2.7, 2.7]}, "next_atom_beyond_those_A": 3.78, "Voronoi_volume_A3": 13.5}, "nearest_atom_to_that_site_now_A": 2.61, "Ta_to_that_A": 4.68, "over_the_lowest_form_eV": {"r²SCAN": 0.14}}], "lowest_form_over_the_lowest_state_of_Ta_here_eV": {"r²SCAN": 2.72, "PBEsol": 2.92, "RPBE": 2.57}, "main_hops": [{"hop": 1, "between_forms": ["C", "C"], "atoms_that_move_A": [["Ta", 2.47]], "Ta_at_the_top": {"neighbours_A": {"Ru": [2.44, 2.48, 2.48, 2.52, 2.89, 2.89, 2.89, 2.89]}, "next_atom_beyond_those_A": 3.5, "Voronoi_volume_A3": 17.3, "Bader_charge_e": 1.38}, "top_over_its_two_ends_eV": {"r²SCAN": [1.54, 1.54]}, "top_over_the_lowest_form_eV": {"r²SCAN": 1.62}}, {"hop": 2, "between_forms": ["one that isn't listed", "C"], "atoms_that_move_A": [["Ru", 2.66]], "Ru_at_the_top": {"neighbours_A": {"Ru": [2.4, 2.45, 2.45, 2.54, 2.8, 2.8, 2.86, 2.86]}, "next_atom_beyond_those_A": 3.42, "Voronoi_volume_A3": 16.8, "Bader_charge_e": 0.07}, "top_over_the_lowest_form_eV": {"r²SCAN": 2.32}}, {"hop": 3, "between_forms": ["E", "C"], "atoms_that_move_A": [["Ru", 2.64]], "Ru_at_the_top": {"neighbours_A": {"Ru": [2.39, 2.44, 2.44, 2.55, 2.81, 2.81, 2.82, 2.82]}, "next_atom_beyond_those_A": 3.47, "Voronoi_volume_A3": 16.8, "Bader_charge_e": 0.07}, "top_over_its_two_ends_eV": {"r²SCAN": [2.24, 2.3]}, "top_over_the_lowest_form_eV": {"r²SCAN": 2.37}}], "lowest_route_in_any_direction": {"hops_in_a_repeat": 6, "repeat_A": 2.7, "highest_hop": 3, "migration_barrier_eV": {"r²SCAN": 2.37, "PBEsol": 2.44, "RPBE": 2.18}}}, {"defect": "Ta as an interstitial, or on a site beside an interstitial Ru atom", "not_calculated": "The learned potential put this defect's forms, and any routes that it found, over 1 eV above another's."}], "at_the_boundary": [{"defect": "Ta on a site", "searched": {"PET-MAD": {"starts": 22, "forms": 6}, "r²SCAN": {"forms": 4}}, "forms": [{"form": "A", "Ta": {"height_A": 0.0, "neighbours_A": {"Ru": [2.74, 2.74, 2.77, 2.77, 2.79, 2.79, 2.82, 2.82, 2.83, 2.83, 2.83, 2.83]}, "next_atom_beyond_those_A": 3.73, "Voronoi_volume_A3": 16.0, "from_the_nearest_Ru_site_A": 0.02, "Bader_charge_e": 1.37}, "over_the_lowest_form_eV": {"r²SCAN": 0.0}}, {"form": "B", "Ta": {"height_A": 1.52, "neighbours_A": {"Ru": [2.62, 2.66, 2.66, 2.67, 2.69, 2.75, 2.78, 2.8, 2.9, 2.91, 2.93]}, "next_atom_beyond_those_A": 3.3, "Voronoi_volume_A3": 15.6, "from_the_nearest_Ru_site_A": 0.28, "Bader_charge_e": 1.41}, "over_the_lowest_form_eV": {"r²SCAN": 0.03}}], "lowest_form_over_the_lowest_state_of_Ta_here_eV": {"r²SCAN": 0.0, "PBEsol": 0.0, "RPBE": 0.0}}, {"defect": "Ta in place of Ru, with one Ru vacancy", "searched": {"PET-MAD": {"starts": 194, "forms": 168, "paths": 415}, "r²SCAN": {"forms": 23, "paths": 23, "further_tops_looked_at": 4}}, "forms": [{"form": "A", "Ta": {"height_A": 0.03, "neighbours_A": {"Ru": [2.57, 2.6, 2.63]}, "next_atom_beyond_those_A": 3.0, "Voronoi_volume_A3": 18.6, "from_the_nearest_Ru_site_A": 1.14, "Bader_charge_e": 1.42}, "emptiest_Ru_site_before_it_was_emptied": {"height_A": 1.16, "neighbours_A": {"Ru": [2.32, 2.52, 2.55, 2.57, 2.61, 2.63, 2.64, 2.79, 2.8, 2.83]}, "next_atom_beyond_those_A": 3.63, "Voronoi_volume_A3": 14.0}, "nearest_atom_to_that_site_now_A": 1.19, "Ta_to_that_A": 1.19, "over_the_lowest_form_eV": {"r²SCAN": 0.0}}, {"form": "B", "Ta": {"height_A": 1.24, "neighbours_A": {"Ru": [2.59, 2.67, 2.67, 2.7, 2.84, 2.88, 2.89, 2.98, 3.01, 3.06, 3.16, 3.27, 3.28]}, "next_atom_beyond_those_A": 3.41, "Voronoi_volume_A3": 16.9, "from_the_nearest_Ru_site_A": 0.67, "Bader_charge_e": 1.4}, "emptiest_Ru_site_before_it_was_emptied": {"height_A": 1.16, "neighbours_A": {"Ru": [2.32, 2.52, 2.55, 2.57, 2.61, 2.63, 2.64, 2.79, 2.8, 2.83]}, "next_atom_beyond_those_A": 3.63, "Voronoi_volume_A3": 14.0}, "nearest_atom_to_that_site_now_A": 2.01, "Ta_to_that_A": 2.17, "over_the_lowest_form_eV": {"r²SCAN": 0.41}}, {"form": "C", "Ta": {"height_A": 1.52, "neighbours_A": {"Ru": [2.61, 2.65, 2.67, 2.67, 2.68, 2.77, 2.81, 2.82, 2.88, 2.89, 2.89]}, "next_atom_beyond_those_A": 3.28, "Voronoi_volume_A3": 15.5, "from_the_nearest_Ru_site_A": 0.28, "Bader_charge_e": 1.4}, "emptiest_Ru_site_before_it_was_emptied": {"height_A": 1.16, "neighbours_A": {"Ru": [2.32, 2.52, 2.55, 2.57, 2.61, 2.63, 2.64, 2.79, 2.8, 2.83]}, "next_atom_beyond_those_A": 3.63, "Voronoi_volume_A3": 14.0}, "nearest_atom_to_that_site_now_A": 2.04, "Ta_to_that_A": 4.6, "over_the_lowest_form_eV": {"r²SCAN": 1.0}}, {"form": "D", "Ta": {"height_A": 1.16, "neighbours_A": {"Ru": [2.38, 2.52, 2.58, 2.65, 2.66, 2.67, 2.73, 2.75, 2.84, 2.85]}, "next_atom_beyond_those_A": 3.6, "Voronoi_volume_A3": 14.5, "from_the_nearest_Ru_site_A": 0.08, "Bader_charge_e": 1.32}, "emptiest_Ru_site_before_it_was_emptied": {"height_A": 1.16, "neighbours_A": {"Ru": [2.32, 2.52, 2.55, 2.57, 2.61, 2.63, 2.64, 2.79, 2.8, 2.83]}, "next_atom_beyond_those_A": 3.63, "Voronoi_volume_A3": 14.0}, "nearest_atom_to_that_site_now_A": 2.01, "Ta_to_that_A": 3.86, "over_the_lowest_form_eV": {"r²SCAN": 1.25}}, {"form": "E", "Ta": {"height_A": 1.17, "neighbours_A": {"Ru": [2.38, 2.52, 2.57, 2.61, 2.66, 2.73, 2.73, 2.74, 2.85, 2.87]}, "next_atom_beyond_those_A": 3.55, "Voronoi_volume_A3": 14.5, "from_the_nearest_Ru_site_A": 0.1, "Bader_charge_e": 1.31}, "emptiest_Ru_site_before_it_was_emptied": {"height_A": 1.16, "neighbours_A": {"Ru": [2.32, 2.52, 2.55, 2.57, 2.61, 2.63, 2.64, 2.79, 2.8, 2.83]}, "next_atom_beyond_those_A": 3.63, "Voronoi_volume_A3": 14.0}, "nearest_atom_to_that_site_now_A": 2.02, "Ta_to_that_A": 3.72, "over_the_lowest_form_eV": {"r²SCAN": 1.26}}, {"form": "F", "Ta": {"height_A": 1.15, "neighbours_A": {"Ru": [2.37, 2.54, 2.58, 2.62, 2.66, 2.67, 2.72, 2.74, 2.82, 2.85]}, "next_atom_beyond_those_A": 3.59, "Voronoi_volume_A3": 14.5, "from_the_nearest_Ru_site_A": 0.09, "Bader_charge_e": 1.34}, "emptiest_Ru_site_before_it_was_emptied": {"height_A": 1.16, "neighbours_A": {"Ru": [2.32, 2.52, 2.55, 2.57, 2.61, 2.63, 2.64, 2.79, 2.8, 2.83]}, "next_atom_beyond_those_A": 3.63, "Voronoi_volume_A3": 14.0}, "nearest_atom_to_that_site_now_A": 2.02, "Ta_to_that_A": 5.17, "over_the_lowest_form_eV": {"r²SCAN": 1.28}}, {"form": "G", "Ta": {"height_A": 1.47, "neighbours_A": {"Ru": [2.61, 2.65, 2.67, 2.7, 2.71, 2.78, 2.79, 2.82, 2.95, 2.95, 2.97, 3.24]}, "next_atom_beyond_those_A": 3.56, "Voronoi_volume_A3": 15.8, "from_the_nearest_Ru_site_A": 0.34, "Bader_charge_e": 1.41}, "emptiest_Ru_site_before_it_was_emptied": {"height_A": 1.78, "neighbours_A": {"Ru": [2.6, 2.61, 2.63, 2.64, 2.66, 2.68, 2.68, 2.69, 2.75, 2.76, 2.8]}, "next_atom_beyond_those_A": 3.56, "Voronoi_volume_A3": 14.6}, "nearest_atom_to_that_site_now_A": 2.42, "Ta_to_that_A": 3.74, "over_the_lowest_form_eV": {"r²SCAN": 1.82}}, {"form": "H", "Ta": {"height_A": 1.16, "neighbours_A": {"Ru": [2.39, 2.54, 2.61, 2.65, 2.68, 2.68, 2.71, 2.77, 2.83, 2.88]}, "next_atom_beyond_those_A": 3.62, "Voronoi_volume_A3": 14.7, "from_the_nearest_Ru_site_A": 0.04, "Bader_charge_e": 1.33}, "emptiest_Ru_site_before_it_was_emptied": {"height_A": 1.78, "neighbours_A": {"Ru": [2.6, 2.61, 2.63, 2.64, 2.66, 2.68, 2.68, 2.69, 2.75, 2.76, 2.8]}, "next_atom_beyond_those_A": 3.56, "Voronoi_volume_A3": 14.6}, "nearest_atom_to_that_site_now_A": 2.54, "Ta_to_that_A": 4.6, "over_the_lowest_form_eV": {"r²SCAN": 2.16}}], "main_hops": [{"hop": 1, "between_forms": ["A", "F"], "atoms_that_move_A": [["Ru", 2.62], ["Ru", 2.56], ["Ta", 1.17]], "Ta_at_the_top": {"height_A": 0.93, "neighbours_A": {"Ru": [2.44, 2.63, 2.66, 2.67, 2.7, 2.73, 2.76, 2.77, 2.8, 2.87]}, "next_atom_beyond_those_A": 3.62, "Voronoi_volume_A3": 15.5, "Bader_charge_e": 1.38}, "top_over_its_two_ends_eV": {"r²SCAN": [1.92, 0.64]}, "top_over_the_lowest_form_eV": {"r²SCAN": 1.92}}, {"hop": 2, "between_forms": ["C", "G"], "atoms_that_move_A": [["Ru", 2.57]], "Ru_at_the_top": {"height_A": 1.22, "neighbours_A": {"Ru": [2.4, 2.44, 2.51, 2.58, 2.68, 2.73, 2.77, 2.82]}, "next_atom_beyond_those_A": 3.17, "Voronoi_volume_A3": 15.9, "Bader_charge_e": -0.02}, "top_over_its_two_ends_eV": {"r²SCAN": [1.06, 0.23]}, "top_over_the_lowest_form_eV": {"r²SCAN": 2.05}}, {"hop": 3, "between_forms": ["B", "E"], "atoms_that_move_A": [["Ru", 2.76], ["Ta", 2.07]], "Ta_at_the_top": {"height_A": 1.19, "neighbours_A": {"Ru": [2.42, 2.49, 2.59, 2.63, 2.68, 2.69, 2.85, 2.99, 3.0, 3.01]}, "next_atom_beyond_those_A": 3.25, "Voronoi_volume_A3": 15.5, "Bader_charge_e": 1.33}, "top_over_its_two_ends_eV": {"r²SCAN": [1.67, 0.82]}, "top_over_the_lowest_form_eV": {"r²SCAN": 2.08}}, {"hop": 4, "between_forms": ["H", "D"], "atoms_that_move_A": [["Ru", 2.58]], "Ru_at_the_top": {"height_A": 1.2, "neighbours_A": {"Ru": [2.37, 2.43, 2.47, 2.58, 2.75, 2.75, 2.76, 2.87]}, "next_atom_beyond_those_A": 3.25, "Voronoi_volume_A3": 16.1, "Bader_charge_e": 0.01}, "top_over_its_two_ends_eV": {"r²SCAN": [0.3, 1.21]}, "top_over_the_lowest_form_eV": {"r²SCAN": 2.46}}], "lowest_route_along_[1-100]": {"hops_in_a_repeat": 11, "repeat_A": {"[1-100]": 4.68, "[22-4-3]": 0.0}, "highest_hop": 2, "migration_barrier_eV": {"r²SCAN": 2.05, "PBEsol": 2.2, "RPBE": 1.91}}, "lowest_route_along_[22-4-3]": {"hops_in_a_repeat": 26, "repeat_A": {"[1-100]": 0.0, "[22-4-3]": 6.89}, "highest_hop": 4, "migration_barrier_eV": {"r²SCAN": 2.46, "PBEsol": 2.66, "RPBE": 2.31}}}, {"defect": "Ta as an interstitial, or on a site beside an interstitial Ru atom", "searched": {"PET-MAD": {"starts": 143, "forms": 52, "paths": 1086}, "r²SCAN": {"forms": 15, "paths": 13, "further_tops_looked_at": 9}}, "forms": [{"form": "A", "Ta": {"height_A": 0.0, "neighbours_A": {"Ru": [2.6, 2.7, 2.7, 2.72, 2.73, 2.8, 2.8, 2.89, 2.89, 2.95, 2.95, 3.05, 3.05]}, "next_atom_beyond_those_A": 3.53, "Voronoi_volume_A3": 15.7, "from_the_nearest_Ru_site_A": 0.18, "Bader_charge_e": 1.39}, "Ru_atom_farthest_off_a_site": {"height_A": 0.0, "neighbours_A": {"Ru": [2.35, 2.36, 2.46, 2.46, 2.52, 2.52, 2.62, 2.77], "Ta": [2.6]}, "next_atom_beyond_those_A": 3.13, "Voronoi_volume_A3": 12.4, "from_the_nearest_Ru_site_A": 2.06}, "Ta_to_that_A": 2.6, "host_atoms_well_off_their_sites": 1, "over_the_lowest_form_eV": {"r²SCAN": 0.0}}, {"form": "B", "Ta": {"height_A": 0.0, "neighbours_A": {"Ru": [2.73, 2.73, 2.77, 2.77, 2.78, 2.85, 2.85, 2.85, 2.85, 2.9, 2.91, 2.93, 2.93]}, "next_atom_beyond_those_A": 3.79, "Voronoi_volume_A3": 16.2, "from_the_nearest_Ru_site_A": 0.04, "Bader_charge_e": 1.39}, "Ru_atom_farthest_off_a_site": {"height_A": 0.0, "neighbours_A": {"Ru": [2.35, 2.35, 2.45, 2.45, 2.52, 2.53, 2.53, 2.6], "Ta": [2.78]}, "next_atom_beyond_those_A": 3.13, "Voronoi_volume_A3": 12.2, "from_the_nearest_Ru_site_A": 2.05}, "Ta_to_that_A": 2.78, "host_atoms_well_off_their_sites": 1, "over_the_lowest_form_eV": {"r²SCAN": 0.02}}, {"form": "C", "Ta": {"height_A": 0.0, "neighbours_A": {"Ru": [2.67, 2.73, 2.73, 2.79, 2.79, 2.79, 2.8, 2.85, 2.85, 3.0, 3.0, 3.04, 3.04]}, "next_atom_beyond_those_A": 3.5, "Voronoi_volume_A3": 16.3, "from_the_nearest_Ru_site_A": 0.12, "Bader_charge_e": 1.4}, "Ru_atom_farthest_off_a_site": {"height_A": 0.0, "neighbours_A": {"Ru": [2.35, 2.35, 2.45, 2.45, 2.52, 2.52, 2.53, 2.75], "Ta": [2.67]}, "next_atom_beyond_those_A": 3.1, "Voronoi_volume_A3": 12.3, "from_the_nearest_Ru_site_A": 2.07}, "Ta_to_that_A": 2.67, "host_atoms_well_off_their_sites": 1, "over_the_lowest_form_eV": {"r²SCAN": 0.04}}, {"form": "D", "Ta": {"height_A": 1.2, "neighbours_A": {"Ru": [2.47, 2.49, 2.52, 2.54, 2.62, 2.65, 2.68, 2.79, 2.95, 3.08, 3.09]}, "next_atom_beyond_those_A": 3.42, "Voronoi_volume_A3": 14.4, "from_the_nearest_Ru_site_A": 0.31, "Bader_charge_e": 1.34}, "Ru_atom_farthest_off_a_site": {"height_A": 0.05, "neighbours_A": {"Ru": [2.33, 2.37, 2.47, 2.49, 2.51, 2.52, 2.62, 2.73], "Ta": [2.54]}, "next_atom_beyond_those_A": 3.04, "Voronoi_volume_A3": 12.3, "from_the_nearest_Ru_site_A": 2.03}, "Ta_to_that_A": 2.54, "host_atoms_well_off_their_sites": 1, "over_the_lowest_form_eV": {"r²SCAN": 0.48}}, {"form": "E", "Ta": {"height_A": 0.0, "neighbours_A": {"Ru": [2.39, 2.39, 2.48, 2.48, 2.58, 2.6, 2.6, 2.61, 2.81]}, "next_atom_beyond_those_A": 3.11, "Voronoi_volume_A3": 12.8, "from_the_nearest_Ru_site_A": 2.05, "Bader_charge_e": 1.24}, "over_the_lowest_form_eV": {"r²SCAN": 1.04}}], "main_hops": [{"hop": 1, "between_forms": ["D", "one that isn't listed"], "atoms_that_move_A": [["Ru", 2.45], ["Ru", 2.33]], "Ru_at_the_top": {"height_A": 0.21, "neighbours_A": {"Ru": [2.29, 2.5, 2.54, 2.55, 2.58, 2.77, 2.86, 2.89, 2.91], "Ta": [2.42]}, "next_atom_beyond_those_A": 3.2, "Voronoi_volume_A3": 13.9, "Bader_charge_e": -0.17}, "top_over_the_lowest_form_eV": {"r²SCAN": 2.21}}, {"hop": 2, "between_forms": ["E", "D"], "atoms_that_move_A": [["Ta", 2.28], ["Ru", 2.17]], "Ta_at_the_top": {"height_A": 0.27, "neighbours_A": {"Ru": [2.32, 2.41, 2.54, 2.61, 2.64, 2.68, 2.68, 2.74, 2.86]}, "next_atom_beyond_those_A": 2.99, "Voronoi_volume_A3": 14.1, "Bader_charge_e": 1.31}, "top_over_its_two_ends_eV": {"r²SCAN": [1.17, 1.73]}, "top_over_the_lowest_form_eV": {"r²SCAN": 2.21}}, {"hop": 3, "between_forms": ["one that isn't listed", "A"], "atoms_that_move_A": [["Ru", 1.97], ["Ru", 1.56]], "Ru_at_the_top": {"height_A": 0.45, "neighbours_A": {"Ru": [2.34, 2.34, 2.46, 2.62, 2.63, 2.71, 2.82], "Ta": [2.61]}, "next_atom_beyond_those_A": 3.23, "Voronoi_volume_A3": 14.8, "Bader_charge_e": -0.19}, "top_over_the_lowest_form_eV": {"r²SCAN": 2.52}}, {"hop": 4, "between_forms": ["E", "B"], "atoms_that_move_A": [["Ru", 2.65], ["Ta", 2.47]], "Ta_at_the_top": {"height_A": 0.0, "neighbours_A": {"Ru": [2.41, 2.43, 2.43, 2.55, 2.56, 2.91, 2.91, 3.03, 3.03, 3.1]}, "next_atom_beyond_those_A": 3.63, "Voronoi_volume_A3": 15.7, "Bader_charge_e": 1.37}, "top_over_its_two_ends_eV": {"r²SCAN": [1.53, 2.55]}, "top_over_the_lowest_form_eV": {"r²SCAN": 2.57}}], "lowest_route_along_[1-100]": {"hops_in_a_repeat": 7, "repeat_A": {"[1-100]": 4.68, "[22-4-3]": 0.0}, "highest_hop": 4, "migration_barrier_eV": {"r²SCAN": 2.57, "PBEsol": 2.78, "RPBE": 2.44}}, "lowest_route_along_[22-4-3]": {"hops_in_a_repeat": 6, "repeat_A": {"[1-100]": 0.0, "[22-4-3]": 6.89}, "highest_hop": 2, "migration_barrier_eV": {"r²SCAN": 2.21, "PBEsol": 2.33, "RPBE": 2.09}}}], "result": {"in the perfect crystal": {"carried_in_r²SCAN_by": "Ta in place of Ru, with one Ru vacancy", "activation_energy_eV": {"r²SCAN": 5.1, "PBEsol": 5.36, "RPBE": 4.74}}, "along [1-100]": {"carried_in_r²SCAN_by": "Ta in place of Ru, with one Ru vacancy", "activation_energy_eV": {"r²SCAN": 2.73, "PBEsol": 2.88, "RPBE": 2.54}}, "along [22-4-3]": {"carried_in_r²SCAN_by": "Ta in place of Ru, with one Ru vacancy", "activation_energy_eV": {"r²SCAN": 3.13, "PBEsol": 3.33, "RPBE": 2.93}}, "segregation_energy_eV_negative_if_bound": {"r²SCAN": -0.42, "PBEsol": -0.52, "RPBE": -0.42}, "easiest_top_over_the_lowest_state_in_the_perfect_crystal_eV": {"r²SCAN": 2.31, "PBEsol": 2.36, "RPBE": 2.12}, "easiest_direction_less_the_perfect_crystal_eV": {"r²SCAN": -2.37, "PBEsol": -2.48, "RPBE": -2.21}, "agreement": "The methods agree on the sign. In r²SCAN, PBEsol and RPBE the activation energy is lower along the boundary. They span 0.27 eV, or 11% of the largest.", "with_the_segregation_energy_counted": {"about": "That difference plus the segregation energy is the change in the activation energy of the flux of Ta, while it's dilute and in equilibrium with the perfect crystal. A strongly bound one soon fills its sites, and then gains less.", "easiest_direction_less_the_perfect_crystal_eV": {"r²SCAN": -2.79, "PBEsol": -3.0, "RPBE": -2.63}, "agreement": "The methods agree on the sign. In r²SCAN, PBEsol and RPBE that flux has a lower activation energy along the boundary. They span 0.37 eV, or 12% of the largest."}, "log10_rates": {"about": "The common logarithm of (kT/h) exp(−E/kT), per second, with that activation energy as E. The prefactor is assumed, and entropies and correlation are left out, so it may be off by a few powers of ten.", "at_100_C": {"easiest direction": {"r²SCAN": -24.0, "PBEsol": -26.0, "RPBE": -21.4, "spread": 4.6}, "perfect crystal": {"r²SCAN": -56.0, "PBEsol": -59.5, "RPBE": -51.1, "spread": 8.4}}, "at_400_C": {"easiest direction": {"r²SCAN": -7.3, "PBEsol": -8.4, "RPBE": -5.9, "spread": 2.5}, "perfect crystal": {"r²SCAN": -25.0, "PBEsol": -27.0, "RPBE": -22.3, "spread": 4.7}}}}, "structures": {"of": "Ta in place of Ru, with one Ru vacancy, at the boundary, relaxed in r²SCAN", "cell_A": [[4.6836, -6.8859, 0.0], [4.6836, 6.8859, 0.0], [0.0, 0.0, 25.7668]], "boundary_at_z_A": 12.88, "symbols": "Ru Ru Ru Ru Ru Ru Ru Ru Ru Ru Ru Ru Ru Ru Ru Ru Ru Ru Ru Ru Ru Ru Ru Ru Ru Ru Ru Ru Ru Ru Ru Ru Ru Ru Ru Ru Ru Ru Ru Ru Ru Ru Ru Ru Ru Ru Ru Ru Ru Ru Ru Ru Ru Ru Ru Ru Ru Ru Ru Ru Ru Ru Ru Ru Ru Ru Ru Ru Ru Ru Ru Ru Ru Ru Ru Ru Ru Ru Ru Ru Ru Ru Ru Ru Ru Ru Ru Ru Ru Ru Ru Ru Ru Ru Ru Ru Ru Ru Ru Ru Ru Ru Ru Ru Ru Ru Ru Ru Ru Ru Ru Ru Ru Ru Ru Ru Ru Ru Ta", "lowest_form_A": [[2.74, 0.72, 0.0], [4.29, 4.16, 0.0], [0.39, 1.71, 1.16], [1.95, 5.15, 1.16], [4.28, 6.17, 1.78], [2.75, 2.72, 1.78], [2.75, 2.72, 23.99], [4.28, 6.17, 23.99], [1.95, 5.15, 24.6], [0.39, 1.71, 24.6], [7.42, 0.72, 0.0], [8.97, 4.16, 0.0], [5.08, 1.71, 1.16], [6.63, 5.15, 1.16], [8.96, 6.17, 1.78], [7.43, 2.72, 1.78], [7.43, 2.72, 23.99], [8.96, 6.17, 23.99], [6.63, 5.15, 24.6], [5.08, 1.71, 24.6], [1.98, 0.39, 2.63], [0.36, 3.83, 2.63], [4.26, 1.45, 3.57], [2.77, 4.89, 3.57], [0.39, 5.96, 4.35], [1.95, 2.51, 4.36], [2.73, 0.13, 5.22], [4.29, 3.56, 5.22], [1.95, 4.64, 6.03], [0.39, 1.2, 6.04], [2.73, 2.25, 6.92], [4.28, 5.69, 6.9], [0.4, 3.3, 7.73], [1.97, 6.77, 7.72], [2.73, 4.36, 8.6], [4.29, 0.93, 8.59], [0.44, 5.45, 9.35], [1.94, 2.01, 9.46], [2.7, 6.52, 10.3], [4.24, 3.02, 10.34], [1.95, 4.14, 11.13], [0.42, 0.72, 11.2], [4.28, 5.16, 11.72], [1.94, 6.18, 12.88], [0.37, 2.78, 12.88], [4.28, 5.16, 14.04], [0.42, 0.72, 14.57], [1.95, 4.14, 14.63], [2.7, 6.52, 15.47], [4.24, 3.02, 15.43], [0.44, 5.45, 16.42], [1.94, 2.01, 16.31], [4.29, 0.93, 17.17], [2.73, 4.36, 17.17], [1.97, 6.77, 18.05], [0.4, 3.3, 18.03], [2.73, 2.25, 18.85], [4.28, 5.69, 18.87], [1.95, 4.64, 19.74], [0.4, 1.2, 19.73], [4.3, 3.56, 20.55], [2.72, 0.13, 20.55], [1.96, 2.51, 21.41], [0.39, 5.96, 21.42], [4.26, 1.45, 22.19], [2.77, 4.89, 22.2], [1.98, 0.39, 23.14], [0.36, 3.83, 23.14], [6.66, 0.39, 2.62], [5.04, 3.84, 2.63], [8.94, 1.45, 3.57], [7.45, 4.89, 3.58], [5.07, 5.96, 4.35], [6.64, 2.52, 4.35], [7.41, 0.12, 5.21], [8.98, 3.57, 5.21], [6.63, 4.65, 6.03], [5.08, 1.2, 6.03], [7.42, 2.25, 6.9], [8.98, 5.69, 6.9], [5.06, 3.32, 7.72], [6.64, 6.76, 7.74], [7.42, 4.39, 8.58], [8.98, 0.92, 8.6], [5.09, 5.43, 9.35], [6.6, 2.01, 9.34], [7.38, 6.53, 10.3], [9.01, 3.06, 10.29], [6.62, 4.16, 11.08], [5.07, 0.72, 11.13], [7.41, 1.75, 11.73], [8.96, 5.2, 11.72], [6.63, 6.12, 12.88], [5.12, 2.76, 12.88], [8.96, 5.2, 14.04], [7.41, 1.75, 14.04], [5.07, 0.72, 14.64], [6.62, 4.16, 14.69], [7.39, 6.53, 15.47], [9.01, 3.06, 15.48], [5.09, 5.43, 16.42], [6.6, 2.01, 16.43], [8.98, 0.92, 17.17], [7.42, 4.39, 17.19], [6.64, 6.76, 18.03], [5.06, 3.32, 18.04], [7.42, 2.25, 18.87], [8.98, 5.68, 18.86], [6.63, 4.64, 19.73], [5.08, 1.2, 19.73], [8.99, 3.57, 20.56], [7.41, 0.12, 20.56], [6.64, 2.52, 21.42], [5.07, 5.96, 21.42], [8.94, 1.45, 22.2], [7.45, 4.89, 22.19], [6.66, 0.39, 23.14], [5.04, 3.84, 23.14], [2.71, 1.72, 12.91]], "top_of_the_easiest_route_A": [[2.74, 0.72, 0.0], [4.29, 4.16, 0.0], [0.39, 1.71, 1.16], [1.95, 5.15, 1.16], [4.28, 6.17, 1.78], [2.75, 2.72, 1.78], [2.75, 2.72, 23.99], [4.28, 6.17, 23.99], [1.95, 5.15, 24.6], [0.39, 1.71, 24.6], [7.42, 0.72, 0.0], [8.97, 4.16, 0.0], [5.08, 1.71, 1.16], [6.63, 5.15, 1.16], [8.96, 6.17, 1.78], [7.43, 2.72, 1.78], [7.43, 2.72, 23.99], [8.96, 6.17, 23.99], [6.63, 5.15, 24.6], [5.08, 1.71, 24.6], [1.99, 0.39, 2.63], [0.37, 3.83, 2.62], [4.27, 1.45, 3.56], [2.78, 4.89, 3.56], [0.41, 5.94, 4.35], [1.97, 2.5, 4.36], [2.75, 0.11, 5.2], [4.33, 3.56, 5.2], [1.98, 4.63, 6.01], [0.43, 1.18, 6.04], [2.78, 2.23, 6.9], [4.33, 5.68, 6.86], [0.44, 3.31, 7.72], [1.99, 6.72, 7.69], [2.78, 4.34, 8.56], [4.36, 0.95, 8.61], [0.47, 5.45, 9.31], [1.95, 1.97, 9.36], [2.7, 6.41, 10.14], [4.43, 3.1, 10.28], [-1.28, 1.3, 11.66], [2.91, 1.53, 11.68], [4.53, 5.66, 11.69], [1.97, 6.24, 12.94], [0.36, 2.84, 12.93], [4.21, 5.18, 14.0], [2.63, 1.82, 13.99], [0.34, 0.73, 14.64], [1.9, 4.19, 14.66], [2.64, 6.56, 15.47], [4.25, 3.08, 15.53], [0.36, 5.46, 16.43], [1.86, 2.03, 16.43], [4.25, 0.95, 17.19], [2.68, 4.41, 17.21], [1.92, 6.78, 18.05], [0.34, 3.34, 18.06], [2.7, 2.27, 18.88], [4.25, 5.71, 18.88], [1.91, 4.66, 19.75], [0.36, 1.21, 19.74], [4.28, 3.58, 20.57], [2.7, 0.14, 20.57], [1.93, 2.52, 21.42], [0.37, 5.97, 21.42], [4.24, 1.46, 22.2], [2.75, 4.9, 22.2], [1.97, 0.39, 23.14], [0.35, 3.84, 23.14], [6.67, 0.39, 2.62], [5.05, 3.83, 2.63], [8.96, 1.45, 3.56], [7.47, 4.89, 3.56], [5.1, 5.94, 4.35], [6.66, 2.5, 4.35], [7.44, 0.12, 5.19], [9.01, 3.56, 5.21], [6.66, 4.62, 6.03], [5.11, 1.19, 6.03], [7.46, 2.23, 6.89], [9.01, 5.69, 6.86], [5.13, 3.29, 7.74], [6.7, 6.74, 7.71], [7.48, 4.34, 8.57], [9.05, 0.94, 8.58], [5.18, 5.4, 9.3], [6.75, 1.97, 9.43], [7.34, 6.45, 10.22], [9.1, 3.1, 10.24], [6.71, 4.11, 11.18], [5.34, 0.82, 11.23], [9.06, 5.29, 11.7], [6.7, 6.23, 12.93], [4.99, 2.84, 12.93], [8.91, 5.17, 14.04], [7.28, 1.85, 13.85], [5.02, 0.76, 14.61], [6.57, 4.18, 14.65], [7.33, 6.55, 15.49], [8.92, 3.05, 15.5], [5.04, 5.46, 16.4], [6.55, 2.03, 16.4], [8.92, 0.95, 17.19], [7.36, 4.4, 17.2], [6.6, 6.78, 18.06], [5.03, 3.33, 18.05], [7.38, 2.27, 18.87], [8.93, 5.71, 18.88], [6.6, 4.66, 19.75], [5.05, 1.22, 19.74], [8.96, 3.58, 20.56], [7.38, 0.14, 20.57], [6.62, 2.52, 21.42], [5.05, 5.97, 21.42], [8.92, 1.46, 22.2], [7.44, 4.9, 22.2], [6.66, 0.39, 23.14], [5.04, 3.84, 23.14], [2.18, 4.06, 11.48]]}, "notes_on_the_results": {"doubts": ["For Ta as an interstitial, or on a site beside an interstitial Ru atom, at the boundary: in this narrow cell it can travel through its periodic image, by a closed row of displaced atoms or by leaving a part of itself behind, which is no lone defect's route. Such forms, and the hops whose proposed paths do so, were set aside. "]}, "run_times": ["search for forms and paths on the learned potential PET-MAD, 31 runs (95 to 121 atoms): 1 to 4,770 s each on 8 vCPUs (AMD EPYC, AMD EPYC 9755, Intel Xeon).", "search for forms and paths on the learned potential PET-MAD, 5 runs (119 to 121 atoms): 29 to 2,369 s each on 16 vCPUs (AMD EPYC, AMD EPYC 9755, Intel Xeon).", "force constants on the learned potential PET-MAD, from which DFT's optimiser starts, 26 runs (119 to 121 atoms): 32 to 266 s each on 8 vCPUs (AMD EPYC, AMD EPYC 9755, Intel Xeon).", "r²SCAN relaxations of forms, paths and saddles in the DFT code, 32 runs (119 to 121 atoms): 11 to 150 s each on one H100.", "r²SCAN single point, with a search for lower electronic states, in the DFT code, 23 runs (119 to 121 atoms): 39 to 55 s each on one H100.", "PBEsol stresses of the perfect crystal, for its lattice, in the DFT code (2 atoms): 13 s on 16 vCPUs (AMD EPYC).", "PBEsol single point, with a search for lower electronic states, in the DFT code, 11 runs (119 to 121 atoms): 20 to 27 s each on one H100.", "RPBE stresses of the perfect crystal, for its lattice, in the DFT code (2 atoms): 13 s on 16 vCPUs (AMD EPYC).", "RPBE single point, with a search for lower electronic states, in the DFT code, 11 runs (119 to 121 atoms): 21 to 29 s each on one H100.", "r²SCAN single point, with a search for lower electronic states, in the DFT code (120 atoms): 45 s on one H200.", "PBEsol single point, with a search for lower electronic states, in the DFT code (120 atoms): 21 s on one H200.", "RPBE single point, with a search for lower electronic states, in the DFT code (120 atoms): 20 s on one H200.", "r²SCAN relaxations of forms, paths and saddles in the DFT code, 8 runs (95 to 96 atoms): 179 to 795 s each on 8 vCPUs (AMD EPYC).", "r²SCAN single point, with a search for lower electronic states, in the DFT code, 10 runs (95 to 96 atoms): 510 to 956 s each on 8 vCPUs (AMD EPYC).", "PBEsol single point, with a search for lower electronic states, in the DFT code, 6 runs (95 to 96 atoms): 238 to 332 s each on 8 vCPUs (AMD EPYC).", "RPBE single point, with a search for lower electronic states, in the DFT code, 6 runs (95 to 96 atoms): 251 to 318 s each on 8 vCPUs (AMD EPYC)."]}